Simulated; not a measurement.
{"material": "amorphous Ge₁₉Te₄₄S₃₇", "nominal_atomic_percent": {"Ge": 19.0, "S": 37.0, "Te": 44.0}, "how_its_cells_were_made": "A learned potential (a NEP) cooled 6 melts of about 100 atoms (starting temperature 1200 K) at 0.7 K/ps, under 0.3 GPa, and another, PET-MAD, annealed them. VASP, in r²SCAN+rVV10 without spin, then relaxed each glass's atoms and volume at 0 K. The melts were cooled under a load, which was chosen to bring six trial glasses near their measured densities. So fast a quench leaves more disorder than a real glass has, and the composition may really crystallise or unmix.", "caution": "Some of these results are doubtful; see the notes after them.", "cell": "Number 2 of 6. One cell's values scatter about the glass's.", "atoms_in_the_cell": {"Ge": 19, "S": 37, "Te": 44}, "structure": {"method": "A learned potential's quench, last relaxed in r²SCAN+rVV10 by our DFT code.", "cubic_cell_side_angstrom": 14.731, "positions_angstrom": {"Ge": [[9.77, 13.62, 13.55], [6.08, 9.68, 4.67], [6.41, 6.46, 6.47], [1.64, 7.21, 11.62], [2.42, 0.49, 11.97], [7.41, 9.0, 11.16], [7.08, 5.82, 9.87], [1.57, 13.51, 9.13], [2.22, 3.83, 11.13], [4.31, 4.21, 8.37], [12.24, 8.94, 7.72], [4.54, 0.56, 7.77], [13.15, 6.28, 12.3], [12.41, 14.56, 14.49], [7.43, 10.46, 2.12], [8.6, 10.41, 14.13], [14.05, 10.87, 8.93], [2.06, 10.48, 11.05], [10.47, 7.37, 10.38]], "S": [[14.48, 9.06, 7.69], [10.59, 13.84, 0.89], [2.12, 4.26, 8.9], [0.61, 14.5, 10.88], [12.03, 4.32, 12.14], [8.0, 5.74, 7.83], [2.53, 8.54, 10.04], [7.39, 11.46, 4.1], [14.7, 12.7, 7.81], [14.01, 6.48, 14.27], [11.72, 8.02, 12.08], [4.79, 2.64, 6.87], [9.11, 9.0, 9.73], [6.5, 5.11, 4.69], [9.48, 9.91, 1.4], [4.22, 10.29, 5.68], [3.69, 2.14, 11.18], [6.0, 8.81, 2.61], [11.58, 6.93, 8.48], [11.39, 9.28, 5.67], [11.83, 10.74, 8.99], [14.59, 10.85, 11.07], [7.32, 8.46, 6.06], [6.56, 11.05, 11.0], [3.1, 11.98, 9.68], [9.94, 11.5, 12.77], [6.83, 11.54, 0.25], [4.38, 6.27, 7.39], [2.31, 0.46, 7.89], [5.85, 7.56, 10.51], [14.58, 6.39, 10.59], [3.17, 5.62, 12.06], [5.76, 4.03, 10.07], [2.74, 10.32, 13.11], [11.33, 0.08, 12.48], [7.98, 8.47, 13.26], [0.41, 3.23, 12.22]], "Te": [[10.18, 5.02, 0.51], [6.23, 11.12, 8.63], [12.65, 14.31, 3.78], [0.15, 11.18, 3.56], [13.11, 10.96, 1.47], [2.89, 13.99, 0.69], [8.79, 1.26, 4.89], [7.36, 14.53, 13.2], [2.3, 4.51, 0.84], [13.05, 2.99, 10.34], [6.0, 3.71, 13.68], [0.99, 8.5, 13.79], [10.92, 3.07, 8.34], [9.25, 5.17, 11.11], [2.07, 0.83, 3.62], [3.09, 13.11, 4.56], [14.1, 12.56, 14.25], [11.1, 2.93, 2.03], [4.21, 6.42, 1.17], [14.38, 4.95, 6.61], [8.64, 12.07, 7.56], [2.85, 8.22, 5.04], [8.35, 2.41, 13.23], [1.77, 5.08, 4.77], [8.24, 1.4, 9.07], [8.94, 5.01, 4.64], [13.13, 8.27, 4.36], [5.62, 0.38, 1.6], [4.39, 2.31, 3.1], [12.43, 5.58, 4.75], [10.2, 13.66, 4.83], [1.45, 1.44, 14.13], [13.47, 1.87, 5.22], [3.95, 13.38, 12.88], [12.55, 0.97, 7.65], [9.63, 13.77, 9.43], [8.17, 1.73, 2.18], [1.9, 9.15, 2.66], [0.18, 5.21, 2.47], [5.4, 13.94, 5.7], [5.9, 14.72, 9.89], [6.3, 4.59, 1.57], [13.4, 2.1, 0.66], [9.74, 6.7, 2.7]]}}, "density": {"method": "The volume that VASP's r²SCAN+rVV10 gave after the learned potential's quench.", "known_error": "It was about 4% under the measured density in 32 chalcogenide glasses and films.", "g_per_cm3": 4.25}, "thermal_conductivity": {"method": "Calculated by the harmonic theory of Allen and Feldman, in r²SCAN+rVV10 without spin, by our plane-wave PAW DFT code. That relaxed the cell's atoms again at its volume, to 0.003 eV/Å, and found its force constants by perturbation theory, at 300 eV and Γ. They were interpolated to 4×4×4 wavevectors. The long-ranged forces of the Born charges are left out in this cell, where the filled and empty levels at that k-point, which may be a defect's, lie within 0.5 eV, and the levels there are smeared by 0.05 eV. A mode's diffusivity sums its couplings to the others by the heat flux, and we gave that sum's delta function a Gaussian's standard deviation of 0.44 meV, which is four spacings of the lower half of the modes. The modes have Bose–Einstein statistics, and the structure is frozen at every temperature. Anharmonicity, the long free paths of sound waves, any electrons' heat and a film's interfaces are left out.", "known_error": "It usually reads low, and it failed its check on changes. For about 35 chalcogenide glasses and films at room temperature, it gave a median of about 0.75 of the measured value, and 0.6 to 1.15 for eight in ten. Most bulk selenides read about 0.7, as did Ge₂Sb₂Te₅, the best-measured film, while one laboratory's films and two Te-rich glasses mostly read high. It followed the changes among bulk Ge–Ga–Se glasses, but among like tellurides it did worse than assuming none. Other temperatures are unchecked, and many such glasses soften or crystallise below 600 K.", "cautions": ["Some of these results are doubtful; see the notes after them."], "at_300_k_w_per_m_k": 0.144, "along_x_y_and_z_at_300_k_w_per_m_k": [0.151, 0.154, 0.128], "by_temperature_w_per_m_k": {"100 K": 0.128, "150 K": 0.137, "200 K": 0.141, "250 K": 0.143, "300 K": 0.144, "400 K": 0.146, "500 K": 0.147, "600 K": 0.147}, "notes_on_the_results": {"cautions": ["In this cell, some interpolated modes away from Γ are imaginary, and are left out."]}}, "notes_on_the_results": {"caution": ["Some or all of this glass's cells have partly unmixed, into domains about as wide as a cell. So the values can depend on the cell's size, and needn't be a uniform glass's. "]}, "run_times": ["r²SCAN+rVV10 relaxation, perturbation theory and Allen–Feldman sums in our DFT code (100 atoms): 1,025 s on 16 vCPUs (AMD EPYC)."]}